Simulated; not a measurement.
{"formula": "La8Ir3Au3N", "space_group": "R-3m", "property": "Mössbauer parameters", "of": {"nucleus": "197Au"}, "method": {"name": "r²SCAN", "program": "dft", "known_error": "Those of linear gold(I) were 11 to 38% too small, and those of square-planar gold(III) up to 1.9 mm/s off, most of all where the measured one is near zero."}, "notes": ["Spin–orbit coupling is left out, which can move the gradients at and beside Ir and Au. In our tests it moved some heavy elements' by next to nothing, and Bi's in Bi₂Se₃ by over half.", "Where the asymmetry is near 1, the signs and Vzz's axis say little.", "The line was fitted to shifts from −1.47 to +2.45 mm/s, so one outside that range may be further off."], "structure": {"cell": {"a": 8.301, "c": 21.737}, "sites": [["La", "6c", 0, 0, 0.2413], ["La", "18h", 0.1553, 0.8447, 0.568], ["Ir", "9d", 0.5, 0, 0.5], ["Au", "9e", 0.5, 0, 0], ["N", "3b", 0, 0, 0.5]], "relaxed_in": "r²SCAN", "starting_structure": "a calculated one from the Alexandria database"}, "values": {"sites": {"Au": {"isomer_shift_mm_per_s": null, "quadrupole_splitting_mm_per_s": -0.87, "Vzz_1e21_V_per_m2": -7.27, "asymmetry": 0.91, "Vzz_axis": "at 90° to its shortest bond (to La)"}}}, "ground_state": {"method": "r²SCAN", "program": "dft", "energy_above_hull_meV_per_atom": 81, "magnetic_order": "none"}, "notes_on_the_results": {"notes": ["The parameters are for atoms at rest. Velocities are for the γ ray of 77.3 keV. The splitting has the sign of eQVzz, for the ground level's tabulated quadrupole moment Q of +547 mb (Stone, IAEA, INDC(NDS)-0833, 2021).", "At Au the isomer shift comes out as +8.82 mm/s.", "By Löwdin's projections in the DFT code, Au's d orbitals hold 9.63 electrons, and dxy + dx²−y² − (dxz + dyz)/2 − dz² is +0.03, with z along the axis of Vzz. These counts move charge from anions to cations, so they compare only between sites with like neighbours, and to about 0.03 electron. A positive imbalance makes Vzz more positive, but uneven p orbitals, which aren't counted, often outweigh it.", "The isomer shift is against a source in Pt, from the density at the nucleus by a straight line that is fitted to the measured shifts of 12 sites. It misses those by nearly a fifth of their range, so the shift isn't given as a value."]}, "run_times": {"this_property": ["r²SCAN single point with electric field gradients (15 atoms, 448 k-points): 2.2 min on 4 vCPUs (Intel Xeon).", "r²SCAN single point with electric field gradients on a coarser k-mesh as a check (15 atoms, 6×6×6 k-mesh): 45 s on 4 vCPUs (Intel Xeon).", "r²SCAN single point (15 atoms, 6×6×6 k-mesh): 33 s on 16 vCPUs (Intel Xeon).", "Together these used 21 vCPU-minutes."]}}